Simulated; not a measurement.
{"formula": "CaAu4In2Al", "space_group": "R-3m", "property": "Mössbauer parameters", "of": {"nucleus": "197Au"}, "method": {"name": "r²SCAN", "program": "dft", "known_error": "Those of linear gold(I) were 11 to 38% too small, and those of square-planar gold(III) up to 1.9 mm/s off, most of all where the measured one is near zero."}, "notes": ["Spin–orbit coupling is left out, which can move the gradients at and beside Au and In. In our tests it moved some heavy elements' by next to nothing, and Bi's in Bi₂Se₃ by over half.", "The line was fitted to shifts from −1.47 to +2.45 mm/s, so one outside that range may be further off."], "structure": {"cell": {"a": 4.626, "c": 26.952}, "sites": [["Ca", "3a", 0, 0, 0], ["Au", "6c", 0, 0, 0.1436], ["Au", "6c", 0, 0, 0.3982], ["In", "6c", 0, 0, 0.252], ["Al", "3b", 0, 0, 0.5]], "relaxed_in": "r²SCAN", "starting_structure": "a calculated one from the Alexandria database"}, "values": {"sites": {"Au1": {"isomer_shift_mm_per_s": null, "quadrupole_splitting_mm_per_s": 0.69, "Vzz_1e21_V_per_m2": 6.5, "asymmetry": 0, "Vzz_axis": "along c (towards a neighbouring In)"}, "Au2": {"isomer_shift_mm_per_s": null, "quadrupole_splitting_mm_per_s": 1.66, "Vzz_1e21_V_per_m2": 15.6, "asymmetry": 0, "Vzz_axis": "along c (towards a neighbouring Al)"}}}, "ground_state": {"method": "r²SCAN", "program": "dft", "energy_above_hull_meV_per_atom": 108, "magnetic_order": "none"}, "notes_on_the_results": {"notes": ["The parameters are for atoms at rest. Velocities are for the γ ray of 77.3 keV. The splitting has the sign of eQVzz, for the ground level's tabulated quadrupole moment Q of +547 mb (Stone, IAEA, INDC(NDS)-0833, 2021). A site's number counts its element's sites in the structure's order.", "At Au1 the isomer shift comes out as +2.22 mm/s.", "At Au2 the isomer shift comes out as +5.70 mm/s.", "By Löwdin's projections in the DFT code, Au1's d orbitals hold 9.65 electrons, and dxy + dx²−y² − (dxz + dyz)/2 − dz² is −0.04, with z along the axis of Vzz; Au2's d orbitals hold 9.66 electrons, and dxy + dx²−y² − (dxz + dyz)/2 − dz² is −0.01, with z along the axis of Vzz. These counts move charge from anions to cations, so they compare only between sites with like neighbours, and to about 0.03 electron. A positive imbalance makes Vzz more positive, but uneven p orbitals, which aren't counted, often outweigh it.", "The isomer shift is against a source in Pt, from the density at the nucleus by a straight line that is fitted to the measured shifts of 12 sites. It misses those by nearly a fifth of their range, so the shift isn't given as a value."]}, "run_times": {"this_property": ["r²SCAN single point with electric field gradients (8 atoms, 2,700 k-points): 1.7 min on 4 vCPUs (Intel Xeon).", "r²SCAN single point with electric field gradients on a coarser k-mesh as a check (8 atoms, 1,323 k-points): 43 s on 4 vCPUs (Intel Xeon).", "r²SCAN single point (8 atoms, 578 k-points): 45 s on 4 vCPUs (Intel Xeon).", "Together these used 13 vCPU-minutes."]}}